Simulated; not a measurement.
{"formula": "Mg2TaN3", "space_group": "Cmc2_1", "property": "electronic permittivity and Born charges", "method": {"name": "HSE06 perturbation theory, with the ions held, on the structure from r²SCAN", "program": "dft", "known_error": "In our tests of HSE06 on 19 crystals without moments, the electronic permittivity was typically 2% from the measured one, and at worst 35% too low."}, "notes": ["The indices and the reflectance, at normal incidence, hold well below the gap and above the vibrations, and the polarisability is by Clausius and Mossotti's relation. A single permittivity is a mean over directions, and the single index and the reflectance follow from the mean electronic permittivity. The principal indices are listed lowest first, and the birefringence is their spread.", "Tensors have x along a and y in the plane of a and b, and a Born tensor is that of the atom at its site's listed position, with a row for each direction of the field. An element's sites are numbered in the structure's order.", "The structure's stability wasn't tested in HSE06.", "The values leave out spin–orbit coupling.", "The remaining notes are on the crystal's structure and ground state.", "The gap in r²SCAN is typically 20 to 30% too narrow, by our tests."], "structure": {"cell": {"a": 10.123, "b": 5.94, "c": 5.259}, "sites": [["Mg", "8b", 0.1696, 0.1612, 0], ["Ta", "4a", 0, 0.3321, 0.4995], ["N", "4a", 0, 0.3498, 0.876], ["N", "8b", 0.1557, 0.176, 0.3994]], "relaxed_in": "r²SCAN", "starting_structure": "a calculated one from the Materials Project"}, "values": {"electronic_permittivity": 4.73, "refractive_index": 2.18, "principal_refractive_indices": [2.138, 2.177, 2.211], "birefringence": 0.073, "reflectance_below_the_gap": 0.137, "electronic_polarisability_Å3_per_formula_unit": 10.5, "electronic_permittivity_tensor": [[4.74, 0, 0], [0, 4.57, 0], [0, 0, 4.89]], "born_charges_e": [{"site": "Mg", "mean": 2.06, "tensor": [[2.12, 0.35, -0.16], [-0.21, 2.02, 0.14], [0.12, -0.08, 2.06]]}, {"site": "Ta", "mean": 3.68, "tensor": [[3.67, 0, 0], [0, 3.43, 0.65], [0, -0.34, 3.94]]}, {"site": "N1", "mean": -2.7, "tensor": [[-1.19, 0, 0], [0, -2.93, -0.89], [0, -0.86, -4.0]]}, {"site": "N2", "mean": -2.55, "tensor": [[-3.36, 0.76, 0.48], [1.03, -2.27, -0.29], [0.34, -0.13, -2.02]]}]}, "ground_state": {"method": "r²SCAN", "program": "dft", "energy_above_hull_meV_per_atom": 53, "magnetic_order": "none"}, "notes_on_the_results": {"notes": ["The remaining notes are on the crystal's structure and ground state.", "The crystal lies 53 meV per atom above another structure of this formula, one built by analogy with a form of Mg₂NbN₃, in space group C2/m."]}, "run_times": {"this_property": ["HSE06 single point (12 atoms, 16 k-points): 8 s on 16 vCPUs (AMD EPYC).", "HSE06 DFPT permittivity and Born charges with their ground state (12 atoms, 16 k-points, further k-points of its own for the field's response): 28 s on 16 vCPUs (AMD EPYC).", "Together these used 9.6 vCPU-minutes."]}}